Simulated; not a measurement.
{"formula": "SrMg2RhZn", "space_group": "P4/mmm", "property": "orbital make-up of the electronic states", "method": {"name": "r²SCAN, with Löwdin's projections of the states", "program": "our DFT code", "known_error": "In our tests on 61 crystals, our DFT code and VASP agreed within 0.05 eV on a centre and 1 point on a share nine times in ten, but another choice of orbitals often changes a share by 10 to 60% of itself, and typically moves a centre by 0.1 eV, or by 0.3 for an early metal's d and 0.7 for a metal's p."}, "notes": ["Our DFT code projects the states on free atoms' orbitals, made orthogonal by Löwdin's method, and our own script averages over energy, so counts and shares are approximate.", "A shell's centre is the mean energy of the middle 80% of its filled states, over all its element's atoms, and its marks are the means around their 10% and 90% points. Its count includes its share of the bonds, so a formally empty shell has one too.", "In our tests against measurement (in arXiv:1505.05245 and arXiv:2007.11150), r²SCAN put the d states of Zn and Cd 1.6 to 3.2 eV too high.", "Energies are from the Fermi level, and states are counted down to −12 eV, or −17 for Zn 3d. A shell may have gaps between its marks, so its centre is a mean and needn't be a level. Weight in a distant band can pull a mark far out, and the centre too.", "Densities of states are of both spins, and are converged to about 5%, except beside narrow peaks and in dips. Those at the Fermi level are averaged over about 0.1 eV, so beside a steep edge they take in its tail.", "The empty d shell of Sr is projected on for the shares, and not for the counts.", "The d shell of Sr is wide enough to take in part of the neighbours' states, so its weight at the Fermi level can be too high."], "caution": "Some of these results are doubtful; see the notes after them.", "structure": {"cell": {"a": 4.95, "c": 4.936}, "sites": [["Sr", "1a", 0, 0, 0], ["Mg", "2e", 0, 0.5, 0.5], ["Rh", "1d", 0.5, 0.5, 0.5], ["Zn", "1c", 0.5, 0.5, 0]], "relaxed_in": "r²SCAN", "starting_structure": "a calculated one from the Alexandria database"}, "values": {"filled_shells": {"Rh 4d": {"electrons_per_atom": 9.1, "centre_eV": -2.42, "lower_mark_eV": -3.2, "upper_mark_eV": -1.7}, "Zn 3d": {"electrons_per_atom": 10.0, "centre_eV": -6.9, "lower_mark_eV": -7.0, "upper_mark_eV": -6.9}}, "states_at_the_fermi_level_per_eV_per_atom": 0.46, "mean_states_per_eV_per_atom_in_ranges_from_the_fermi_level": {"−1.5 to 0 eV": 0.34, "−0.3 to 0 eV": 0.44, "0 to 0.3 eV": 0.44, "0 to 1.5 eV": 0.48}, "shares_at_the_fermi_level_percent": {"Sr 4d": 37, "Rh 4d": 8, "the rest": 55}, "states_at_the_fermi_level_per_eV_per_atom_of_its_element": {"Sr 4d": 0.86, "Rh 4d": 0.19, "Zn 3d": 0.007}}, "ground_state": {"method": "r²SCAN", "program": "our DFT code", "energy_above_hull_meV_per_atom": 74, "magnetic_order": "none"}, "notes_on_the_results": {"notes": ["Within 1.5 eV of the Fermi level the density of states, per eV and atom and averaged over about 0.1 eV, is highest (0.69) at +0.80 eV. It stays above half of that from −0.38 to +1.23 eV. Within 1.5 eV of the Fermi level it is lowest (0.28) at −0.95 eV.", "The rest of the states lies in shells that aren't named, such as most elements' outer s, or in no orbital, as between the atoms. At the Fermi level it is so large that the named shells are a poor description. Most metals' empty p shells aren't projected on, so their neighbours' counts and shares take in part of that weight."]}, "run_times": {"this_property": ["Our DFT code, r²SCAN single point with density of states, 2 runs (5 atoms, 7×7×7 k-mesh, 13×13×13 k-mesh for the density of states): 38 s each on 4 vCPUs (Intel Xeon).", "Of these, the runs added for the analysis of the shells (methods run: r²SCAN) used 2.5 vCPU-minutes.", "Of these, the runs added for the analysis of the Fermi level (methods run: r²SCAN) used 2.5 vCPU-minutes.", "A calculation may also rest on runs that weren't added for it."]}}